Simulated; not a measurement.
{"formula": "C6H6BrClKNO3S", "space_group": "P2_1/c", "property": "one free layer's structure and bands, and the energy to peel it off the crystal", "method": {"name": "r²SCAN+rVV10, with HSE06 for the gap that is marked so", "program": "dft", "known_error": "In our tests its exfoliation energies lay within the wide scatter of measurements for three crystals and 35% under the one measurement for a fourth, the gaps of 11 monolayers were on average a fifth narrower than tunnelling spectra give on a substrate (which itself narrows them), and the ionisation energies of three dichalcogenides were within 0.15 eV of the usual values on a substrate, so that with the narrow gaps their affinities came out 0.4 to 0.6 eV too large, while wide-gap BN's ionisation energy was 1.5 eV too small. Those tests were all without HSE06."}, "notes": ["The layer's values leave out spin–orbit coupling.", "The shortest contact between the crystal's layers is H–H.", "The layer was relaxed with about 14 Å of vacuum between its images, keeping its symmetry, and wasn't tested for distortions or unstable vibrations. Its cell is converged to about 0.3% by its stress, with any steps made between relaxations in fixed cells.", "The space group and the ground state are the bulk crystal's, as are the sizes of the errors in the later notes, though their warnings about the method hold for the layer too.", "The remaining notes are on the crystal's structure and ground state.", "The gap in r²SCAN+rVV10 is typically 20 to 30% too narrow, by our tests."], "caution": "Some of these results are doubtful; see the notes after them.", "structure": {"free_layer": {"layer_group_in_its_standard_setting": "p2_1/b11", "cell": {"a": 6.599, "b": 10.01, "gamma": 90.0}, "columns": ["element", "x", "y", "height_Å"], "atoms": [["K", 0.1463, 0.1159, -0.907], ["K", 0.6463, 0.3841, -0.907], ["K", 0.3537, 0.6159, 0.907], ["K", 0.8537, 0.8841, 0.907], ["C", 0.428, 0.432, -6.456], ["C", 0.928, 0.068, -6.456], ["C", 0.3918, 0.5572, -5.894], ["C", 0.8918, 0.9428, -5.894], ["C", 0.3661, 0.3154, -5.825], ["C", 0.8661, 0.1846, -5.825], ["C", 0.2926, 0.5648, -4.673], ["C", 0.7926, 0.9352, -4.673], ["C", 0.268, 0.3238, -4.599], ["C", 0.768, 0.1762, -4.599], ["C", 0.2322, 0.4481, -4.03], ["C", 0.7322, 0.0519, -4.03], ["C", 0.2678, 0.9481, 4.03], ["C", 0.7678, 0.5519, 4.03], ["C", 0.232, 0.8238, 4.599], ["C", 0.732, 0.6762, 4.599], ["C", 0.2074, 0.0648, 4.673], ["C", 0.7074, 0.4352, 4.673], ["C", 0.1339, 0.8154, 5.825], ["C", 0.6339, 0.6846, 5.825], ["C", 0.1082, 0.0572, 5.894], ["C", 0.6082, 0.4428, 5.894], ["C", 0.072, 0.932, 6.456], ["C", 0.572, 0.568, 6.456], ["O", 0.0128, 0.3322, -2.233], ["O", 0.5128, 0.1678, -2.233], ["O", 0.2693, 0.4934, -1.463], ["O", 0.7693, 0.0066, -1.463], ["O", 0.1555, 0.7957, -0.79], ["O", 0.6555, 0.7043, -0.79], ["O", 0.3445, 0.2957, 0.79], ["O", 0.8445, 0.2043, 0.79], ["O", 0.2307, 0.9934, 1.463], ["O", 0.7307, 0.5066, 1.463], ["O", 0.4872, 0.8322, 2.233], ["O", 0.9872, 0.6678, 2.233], ["N", 0.4679, 0.9135, -2.449], ["N", 0.9679, 0.5865, -2.449], ["N", 0.0321, 0.4135, 2.449], ["N", 0.5321, 0.0865, 2.449], ["H", 0.4399, 0.6469, -6.409], ["H", 0.9399, 0.8531, -6.409], ["H", 0.3943, 0.2193, -6.284], ["H", 0.8943, 0.2807, -6.284], ["H", 0.2621, 0.6612, -4.223], ["H", 0.7621, 0.8388, -4.223], ["H", 0.2204, 0.2337, -4.092], ["H", 0.7204, 0.2663, -4.092], ["H", 0.0987, 0.7391, -1.49], ["H", 0.5987, 0.7609, -1.49], ["H", 0.2749, 0.8355, -1.204], ["H", 0.7749, 0.6645, -1.204], ["H", 0.2251, 0.3355, 1.204], ["H", 0.7251, 0.1645, 1.204], ["H", 0.4013, 0.2391, 1.49], ["H", 0.9013, 0.2609, 1.49], ["H", 0.2796, 0.7337, 4.092], ["H", 0.7796, 0.7663, 4.092], ["H", 0.2379, 0.1612, 4.223], ["H", 0.7379, 0.3388, 4.223], ["H", 0.1057, 0.7193, 6.284], ["H", 0.6057, 0.7807, 6.284], ["H", 0.0601, 0.1469, 6.409], ["H", 0.5601, 0.3531, 6.409], ["S", 0.1137, 0.4603, -2.444], ["S", 0.6137, 0.0397, -2.444], ["S", 0.3863, 0.9603, 2.444], ["S", 0.8863, 0.5397, 2.444], ["Br", 0.2605, 0.9362, -3.772], ["Br", 0.7605, 0.5638, -3.772], ["Br", 0.2395, 0.4362, 3.772], ["Br", 0.7395, 0.0639, 3.772], ["Cl", 0.0533, 0.0783, -7.973], ["Cl", 0.5533, 0.4217, -7.973], ["Cl", 0.4467, 0.5783, 7.973], ["Cl", 0.9467, 0.9217, 7.973]], "relaxed_in": "r²SCAN+rVV10"}, "bulk_crystal": {"cell": {"a": 15.489, "b": 9.92, "c": 6.65, "beta": 99.96}, "sites": [["K", "4e", 0.0591, 0.1147, 0.3779], ["C", "4e", 0.266, 0.0569, 0.8823], ["C", "4e", 0.3067, 0.1819, 0.8936], ["C", "4e", 0.3065, 0.5566, 0.3174], ["C", "4e", 0.3896, 0.1944, 0.8419], ["C", "4e", 0.3889, 0.5448, 0.264], ["C", "4e", 0.4298, 0.0807, 0.779], ["O", "4e", 0.0511, 0.7021, 0.8617], ["O", "4e", 0.099, 0.0047, 0.7673], ["O", "4e", 0.1441, 0.1667, 0.047], ["N", "4e", 0.1617, 0.5897, 0.5932], ["H", "4e", 0.0782, 0.6645, 0.7521], ["H", "4e", 0.0971, 0.7416, 0.4381], ["H", "4e", 0.2743, 0.2694, 0.9427], ["H", "4e", 0.2747, 0.6542, 0.3124], ["H", "4e", 0.4221, 0.2086, 0.3504], ["H", "4e", 0.4219, 0.6324, 0.2168], ["S", "4e", 0.1609, 0.0392, 0.951], ["Br", "4e", 0.2452, 0.5649, 0.8394], ["Cl", "4e", 0.4651, 0.5938, 0.7767]], "relaxed_in": "r²SCAN+rVV10", "starting_structure": "a measured one from the Crystallography Open Database"}}, "values": {"exfoliation_energy_meV_per_Å2": 15.7, "exfoliation_energy_meV_per_atom": 13, "layer_band_gap_eV": 3.38, "layer_gap_is_direct": true, "layer_valence_top_at": "Γ", "layer_conduction_bottom_at": "Γ", "layer_band_gap_hse06_eV": 4.41, "layer_ionisation_energy_eV": 6.23, "layer_electron_affinity_eV": 2.84, "layer_magnetic_order": "none", "layer_thickness_between_outermost_nuclei_Å": 15.95, "layer_strain_when_freed_percent": {"least": -0.8, "greatest": 0.9}, "layer_spacing_in_the_crystal_Å": 15.26, "shortest_contact_between_layers_Å": 2.64}, "ground_state": {"method": "r²SCAN+rVV10", "program": "dft", "energy_above_hull_meV_per_atom": 347, "magnetic_order": "none"}, "notes_on_the_results": {"notes": ["The layer changes its shape when it's freed, with atoms moving by up to 0.5 Å.", "Where the edges lie is less sure than the gap, since other valleys may come close.", "In HSE06, by the DFT code, at the same positions and without spin–orbit coupling, the layer's gap is 4.41 eV, direct or nearly so. The crystal's gap in HSE06 is 4.19 eV."]}, "run_times": {"this_property": ["r²SCAN+rVV10 single point, 10 runs (80 atoms): from 17 s (24 k-points) to 27 s (12 k-points, cell with vacuum) on 16 vCPUs (AMD EPYC), summing to 3.4 min.", "r²SCAN+rVV10 relaxation in a fixed cell, 5 runs (80 atoms): from 47 s (24 k-points, 10 steps) to 67 s (12 k-points, cell with vacuum, 11 steps) on 16 vCPUs (AMD EPYC), summing to 4.8 min.", "r²SCAN+rVV10 single point with band energies, 2 runs (80 atoms, 12 k-points, cell with vacuum): 39 s (bands at 10 k-points) and 70 s (bands at 36 k-points) on 16 vCPUs (AMD EPYC).", "HSE06 single point with band energies, 2 runs (80 atoms, bands at 1 k-point): 24 s (6 k-points) and 63 s (4 k-points, cell with vacuum) on 32 vCPUs (AMD EPYC).", "Together these used 3.5 vCPU-hours."]}}